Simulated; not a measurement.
{"formula": "VB2", "space_group": "P6/mmm", "property": "relaxed structure and ground state", "method": {"name": "revPBE", "program": "dft", "in_general": "The crystal is relaxed with density functional theory in a plane-wave PAW code, using revPBE, a GGA functional, with spin. DFT starts from a learned potential's guess (PET-MAD or PET-OMat) where that lies near the starting structure, and from the starting structure too where the guess goes far. A few collinear magnetic orders are tried wherever a moment survives, and the relaxation keeps the starting symmetry unless such an order lowers it. All this is at 0 K, for perfectly ordered crystals, without zero-point energy, spin–orbit coupling, a Hubbard U or long-range dispersion forces."}, "values": {"volume_Å3_per_atom": 7.94, "density_g_per_cm3": 5.06, "formation_energy_eV_per_atom": -0.729, "band_gap_eV": 0.0, "magnetic_order": "none"}, "structure": {"cell": {"a": 3.008, "c": 3.041}, "sites": [["V", "1a", 0, 0, 0], ["B", "2d", "1/3", "2/3", 0.5]], "relaxed_in": "revPBE", "starting_structure": "a measured one from the Crystallography Open Database", "before_relaxation": {"space_group": "P6/mmm", "cell": {"a": 2.998, "c": 3.056}, "sites": [["V", "1a", 0, 0, 0], ["B", "2d", "1/3", "2/3", 0.5]]}}, "measured": ["Measured at 295 K: a = 2.998 Å and c = 3.056 Å (Terlan et al., Acta Crystallographica B, 2015; COD 2107290). The relaxed volume is 0.2% larger."], "notes_on_the_results": {"notes": ["Relaxed VB₂: space group P6/mmm, 3 atoms in the primitive cell, 7.94 Å³ per atom, 5.06 g/cm³", "Neighbours: V has 12 B at 2.31 Å and 8 V (6 at 3.01 and 2 at 3.04 Å). B has 3 B at 1.74 Å and 6 V at 2.31 Å.", "Formation energy: −0.729 eV per atom, from bcc V (space group Im-3m) and α-rhombohedral B (space group R-3m).", "Magnetism: no moments. No lower state came from starting with parallel or opposed spins.", "Band gap (revPBE): none, so it is a metal. The density of states at the Fermi level, averaged over about 0.1 eV, is 0.43 per eV per atom."]}, "run_times": {"this_calculation": ["revPBE single point, 8 runs: from 1 s (3 atoms, 8×8×8 k-mesh, spin-polarised) to 6 s (6 atoms, 864 k-points, spin-polarised, light settings) on 4 vCPUs (AMD EPYC), summing to 26 s.", "revPBE relaxation, 2 runs (3 atoms): 3 s (1,764 k-points, 5 steps) and 8 s (22×22×22 k-mesh, 4 steps) on 4 vCPUs (AMD EPYC).", "revPBE single point with band energies (3 atoms, 13×13×13 k-mesh, bands at 632 k-points): 2 s on 4 vCPUs (AMD EPYC).", "Together these used 2.6 vCPU-minutes."]}}